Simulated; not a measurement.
{"formula": "C21H16OS", "space_group": "P-1", "property": "orbital make-up of the electronic states", "method": {"name": "r²SCAN+rVV10, with Löwdin's projections of the states", "program": "our DFT code", "known_error": "In our tests on 61 crystals, our DFT code and VASP agreed within 0.05 eV on a centre and 1 point on a share nine times in ten, but another choice of orbitals often changes a share by 10 to 60% of itself, and typically moves a centre by 0.1 eV, or by 0.3 for an early metal's d and 0.7 for a metal's p."}, "notes": ["Our DFT code projects the states on free atoms' orbitals, made orthogonal by Löwdin's method, and our own script averages over energy, so counts and shares are approximate.", "A shell's centre is the mean energy of the middle 80% of its filled states, over all its element's atoms, and its marks are the means around their 10% and 90% points. Its count includes its share of the bonds, so a formally empty shell has one too.", "Energies are from the valence-band top, and states are counted down to −12 eV. A shell may have gaps between its marks, so its centre is a mean and needn't be a level. Weight in a distant band can pull a mark far out, and the centre too.", "The shares of the highest filled and the lowest empty state are means over any states that are degenerate with them. Those within 0.3 eV can differ, since a flatter band nearby can outweigh that state.", "The rest of the states lies in shells that aren't named, such as most elements' outer s, or in no orbital, as between the atoms.", "The remaining notes are on the crystal's structure and ground state.", "In a crystal of molecules, the gap in r²SCAN+rVV10 was typically 35 to 45% narrower than by G₀W₀ in our tests."], "caution": "Some of these results are doubtful; see the notes after them.", "values": {"filled_shells": {"C 2p": {"electrons_per_atom": 2.8, "centre_eV": -5.06, "lower_mark_eV": -9.7, "upper_mark_eV": -1.3}, "H 1s": {"electrons_per_atom": 0.7, "centre_eV": -6.06, "lower_mark_eV": -10.2, "upper_mark_eV": -3.4}, "O 2p": {"electrons_per_atom": 4.1, "centre_eV": -5.86, "lower_mark_eV": -9.6, "upper_mark_eV": -2.5}, "S 3p": {"electrons_per_atom": 4.0, "centre_eV": -2.7, "lower_mark_eV": -6.6, "upper_mark_eV": -0.3}}, "shares_within_0.3_eV_of_the_valence_band_top_percent": {"C 2p": 69, "S 3p": 25, "H 1s": 2, "O 2p": 2, "the rest": 2}, "shares_within_0.3_eV_of_the_conduction_band_bottom_percent": {"C 2p": 91, "O 2p": 3, "H 1s": 1, "S 3p": 1, "the rest": 5}, "shares_of_the_highest_filled_state_percent": {"C 2p": 52, "S 3p": 41, "H 1s": 2, "O 2p": 2, "the rest": 2}, "shares_of_the_lowest_empty_state_percent": {"C 2p": 92, "O 2p": 2, "H 1s": 1, "the rest": 5}}, "structure": {"cell": {"a": 8.901, "b": 9.15, "c": 11.583, "alpha": 112.58, "beta": 94.06, "gamma": 113.94}, "sites": [["C", "2i", 0.002, 0.2474, 0.4933], ["C", "2i", 0.0434, 0.2285, 0.3765], ["C", "2i", 0.0938, 0.4123, 0.604], ["C", "2i", 0.0919, 0.7694, 0.3343], ["C", "2i", 0.1185, 0.8695, 0.4648], ["C", "2i", 0.1118, 0.2478, 0.1311], ["C", "2i", 0.163, 0.6551, 0.1287], ["C", "2i", 0.1644, 0.2292, 0.0185], ["C", "2i", 0.1703, 0.8014, 0.235], ["C", "2i", 0.1768, 0.375, 0.3737], ["C", "2i", 0.2251, 0.5605, 0.6049], ["C", "2i", 0.2298, 0.3579, 0.2534], ["C", "2i", 0.2361, 0.6788, 0.0314], ["C", "2i", 0.2533, 0.9724, 0.2415], ["C", "2i", 0.2652, 0.5391, 0.4879], ["C", "2i", 0.3178, 0.8486, 0.038], ["C", "2i", 0.3263, 0.9949, 0.1434], ["C", "2i", 0.3364, 0.3196, 0.0256], ["C", "2i", 0.4037, 0.0569, 0.6651], ["C", "2i", 0.4022, 0.4495, 0.2592], ["C", "2i", 0.4549, 0.4305, 0.1467], ["H", "2i", -0.0231, 0.1788, 0.1237], ["H", "2i", 0.0223, 0.9, 0.7095], ["H", "2i", 0.0695, 0.1451, 0.9253], ["H", "2i", 0.1009, 0.5229, 0.1233], ["H", "2i", 0.2267, 0.5632, 0.9495], ["H", "2i", 0.2591, 0.0868, 0.3222], ["H", "2i", 0.2932, 0.6867, 0.6924], ["H", "2i", 0.3305, 0.9871, 0.7161], ["H", "2i", 0.3665, 0.6524, 0.4837], ["H", "2i", 0.3733, 0.8666, 0.961], ["H", "2i", 0.3872, 0.1273, 0.1485], ["H", "2i", 0.3783, 0.3034, 0.9379], ["H", "2i", 0.4103, 0.4992, 0.8455], ["H", "2i", 0.4617, 0.9814, 0.6063], ["H", "2i", 0.4968, 0.5317, 0.3525], ["H", "2i", 0.5037, 0.1892, 0.7356], ["O", "2i", 0.038, 0.4028, 0.7085], ["S", "2i", 0.2702, 0.0924, 0.5646]], "relaxed_in": "r²SCAN+rVV10", "starting_structure": "a measured one from the Crystallography Open Database"}, "ground_state": {"method": "r²SCAN+rVV10", "program": "our DFT code", "energy_above_hull_meV_per_atom": 174, "magnetic_order": "none"}, "notes_on_the_results": {"notes": ["What a shell has below the lowest energy that is counted, as in the 2s bands of N, O and F, is left out, so its count can be short. That limit may run through a band here, so the marks and centres of H 1s may depend on it."]}, "run_times": {"this_property": ["Our DFT code, r²SCAN+rVV10 single point with density of states (78 atoms, 48 k-points, 336-point k-mesh for the density of states): 7.0 min on 16 vCPUs (Intel Xeon)."]}}